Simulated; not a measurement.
{"formula": "SrGeF4", "space_group": "P4/nmm", "property": "one free layer's structure and bands, and the energy to peel it off the crystal", "method": {"name": "r²SCAN+rVV10, with HSE06 for the gap that is marked so", "program": "dft", "known_error": "In our tests its exfoliation energies lay within the wide scatter of measurements for three crystals and 35% under the one measurement for a fourth, the gaps of 11 monolayers were on average a fifth narrower than tunnelling spectra give on a substrate (which itself narrows them), and the ionisation energies of three dichalcogenides were within 0.15 eV of the usual values on a substrate, so that with the narrow gaps their affinities came out 0.4 to 0.6 eV too large, while wide-gap BN's ionisation energy was 1.5 eV too small. Those tests were all without HSE06."}, "notes": ["The layer's values leave out spin–orbit coupling.", "The shortest contact between the crystal's layers is F–F.", "The layer was relaxed with about 14 Å of vacuum between its images, keeping its symmetry, and wasn't tested for distortions or unstable vibrations. Its cell is converged to about 0.3% by its stress, with any steps made between relaxations in fixed cells.", "The space group and the ground state are the bulk crystal's, as are the sizes of the errors in the later notes, though their warnings about the method hold for the layer too.", "The remaining notes are on the crystal's structure and ground state.", "The gap of a halide in r²SCAN+rVV10 is typically 25 to 35% too narrow, by our tests."], "caution": "Some of these results are doubtful; see the notes after them.", "values": {"exfoliation_energy_meV_per_Å2": 19.1, "exfoliation_energy_meV_per_atom": 27, "layer_band_gap_eV": 5.29, "layer_gap_is_direct": false, "layer_least_direct_gap_eV": 5.48, "layer_valence_top_at": "M", "layer_conduction_bottom_at": "X", "layer_band_gap_hse06_eV": 5.7, "layer_ionisation_energy_eV": 6.35, "layer_electron_affinity_eV": 1.06, "layer_magnetic_order": "none", "layer_thickness_between_outermost_nuclei_Å": 7.4, "layer_strain_when_freed_percent": 0.0, "layer_spacing_in_the_crystal_Å": 9.84, "shortest_contact_between_layers_Å": 3.53}, "structure": {"free_layer": {"layer_group_in_its_standard_setting": "p4/nmm", "cell": {"a": 4.139, "b": 4.139, "gamma": 90.0}, "columns": ["element", "x", "y", "height_Å"], "atoms": [["Sr", 0.5, 0.5, -1.346], ["Sr", 0.0, 0.0, 1.346], ["Ge", 0.0, 0.0, -3.701], ["Ge", 0.5, 0.5, 3.701], ["F", 0.0, 0.5, -3.167], ["F", 0.5, 0.0, -3.167], ["F", 0.0, 0.0, -1.837], ["F", 0.0, 0.5, 0.0], ["F", 0.5, 0.0, 0.0], ["F", 0.5, 0.5, 1.837], ["F", 0.0, 0.5, 3.167], ["F", 0.5, 0.0, 3.167]], "relaxed_in": "r²SCAN+rVV10"}, "bulk_crystal": {"origin_choice": 2, "cell": {"a": 4.139, "c": 9.845}, "sites": [["Sr", "2c", 0.25, 0.25, 0.1365], ["Ge", "2c", 0.25, 0.25, 0.6253], ["F", "2a", 0.75, 0.25, 0], ["F", "2c", 0.25, 0.25, 0.8145], ["F", "4f", 0.75, 0.25, 0.3205]], "relaxed_in": "r²SCAN+rVV10", "starting_structure": "a guess, made by putting other elements into a known structure and scaling its cell"}}, "ground_state": {"method": "r²SCAN+rVV10", "program": "dft", "energy_above_hull_meV_per_atom": 86, "magnetic_order": "none"}, "notes_on_the_results": {"notes": ["Where the edges lie is less sure than the gap, since other valleys may come close.", "In HSE06, by the DFT code, at the same positions and without spin–orbit coupling, the layer's gap is 5.70 eV, indirect by 0.50 eV. The crystal's gap in HSE06 is 5.32 eV."]}, "run_times": {"this_property": ["r²SCAN+rVV10 single point, 4 runs (12 atoms): from 7 s to 13 s (both of those: 108 k-points) on 4 vCPUs (AMD EPYC), summing to 38 s.", "r²SCAN+rVV10 relaxation in a fixed cell, 2 runs (12 atoms, 36 k-points, cell with vacuum): 13 s (5 steps) and 14 s (4 steps) on 4 vCPUs (AMD EPYC).", "r²SCAN+rVV10 single point with band energies (12 atoms, 36 k-points, bands at 42 k-points, cell with vacuum): 7 s on 16 vCPUs (AMD EPYC).", "r²SCAN+rVV10 single point with band energies (12 atoms, 36 k-points, bands at 16 k-points, cell with vacuum): 13 s on 4 vCPUs (AMD EPYC).", "HSE06 single point with band energies, 2 runs (12 atoms): 9 s (36 k-points, bands at 1 k-point) and 13 s (25 k-points, bands at 3 k-points, cell with vacuum) on 16 vCPUs (AMD EPYC).", "Together these used 13 vCPU-minutes."]}}